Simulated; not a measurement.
{"formula": "CaZn7Al5", "space_group": "Imm2", "property": "plasma frequency and Fermi velocity", "method": {"name": "r²SCAN", "program": "The DFT code and BoltzTraP2 26.3.1", "known_error": "In our tests on 28 metals, its plasma frequencies missed the measured ones by 13% in the median and were mostly too high, most of all in the magnets Fe and FeSn, at 1.7 and 2.6 times the measured."}, "notes": ["BoltzTraP2 interpolated the bands from 10456 irreducible k-points. The sums over the Fermi surface are at 300 K, without spin–orbit coupling. The plasma frequency is Drude's, unscreened. All electrons are taken to have one mean free path λ, which isn't calculated. Correlations that make electrons heavier are left out."], "structure": {"cell": {"a": 5.553, "b": 8.857, "c": 8.73}, "sites": [["Ca", "2a", 0, 0, 0], ["Zn", "2a", 0, 0, 0.3497], ["Zn", "2a", 0, 0, 0.6437], ["Zn", "2b", 0, 0.5, 0.2833], ["Zn", "4d", 0, 0.2764, 0.4994], ["Zn", "4d", 0, 0.3543, 0.9967], ["Al", "2b", 0, 0.5, 0.7232], ["Al", "8e", 0.2483, 0.255, 0.2478]], "relaxed_in": "r²SCAN", "starting_structure": "a calculated one from the Alexandria database"}, "values": {"plasma_frequency_eV": 5.51, "rms_fermi_velocity_1e5_m_per_s": 8.1, "resistivity_times_mean_free_path_1e-16_ohm_m2": 14.2, "lowest_plasma_frequency_eV": 4.48, "highest_plasma_frequency_eV": 6.66, "resistivity_times_mean_free_path_along_best_axis_1e-16_ohm_m2": 10.8, "resistivity_times_mean_free_path_along_worst_axis_1e-16_ohm_m2": 19.5}, "ground_state": {"method": "r²SCAN", "program": "dft", "energy_above_hull_meV_per_atom": 77, "magnetic_order": "none"}, "notes_on_the_results": {"notes": ["The plasma frequency is 6.66 eV along a, 5.16 along b and 4.48 along c, with a root mean square of 5.51. On their own k-mesh, these sums have 0.29 states per eV and atom at the Fermi level.", "The resistivity times λ is 10.8 × 10⁻¹⁶ Ω m² along a, 15.0 along b and 19.5 along c, with a harmonic mean of 14.2."]}, "run_times": {"this_property": ["r²SCAN single point with band energies, 16 runs (13 atoms, 256 k-points): from 12 s (bands at 71 k-points) to 1.8 min (bands at 1,679 k-points) on 16 vCPUs (AMD EPYC), summing to 14 min.", "BoltzTraP2, band interpolation and Boltzmann transport, 4 runs (13 atoms, 8 bands): from 5 s (71 irreducible k-points) to 13 s (1,245 irreducible k-points) on 4 vCPUs (AMD EPYC), summing to 36 s.", "BoltzTraP2, band interpolation and Boltzmann transport, 2 runs (13 atoms, 8 bands): 39 s (3,357 irreducible k-points) and 7.4 min (10,456 irreducible k-points) on 32 vCPUs (AMD EPYC).", "Together these used 8.0 vCPU-hours."]}}